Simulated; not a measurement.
{"material": "amorphous SiO₂/largely crystalline HfO₂ with an oxide layer of 50% Al and 50% Ta", "family": "dipole layers between amorphous silica and largely crystalline hafnia", "design": {"dopant": "Ta", "codopant": "Al", "share": 50}, "added_cations_1e14_per_cm2": {"Al": 3.63, "Ta": 3.63}, "method": "Learned potentials made this structure. NEP89 quenched the two films, and PET-MAD relaxed them, and then, with every mass set to 25 u, melted the middle of the stack at 5000 K, held it at 3200 K for 4.5 ps, cooled it to 1400 K in 9 ps and then to 100 K, and relaxed it. r²SCAN at 500 eV (PAW, Γ point, dipole correction) then relaxed it for up to 12 steps, towards 0.12 eV/Å. Atoms tagged 0 stayed where the potentials put them, and those tagged 2 moved as one body. The undoped stacks' and crystalline oxides' values were calculated beforehand in the DFT code, with the same PAW files. A threshold shift is the vacuum step of a blank, which is the same stack with a layer of HfO₂, less this stack's.", "check_against_measurements": "This method missed its check: for six elements, differences between mean shifts were 0.32 V off, where 0.25 was allowed and predicting no change gives 0.44. That supports a large change's direction, and not its size. The other quantities are unchecked. Measured with Al alone, in other stacks: +40 mV for each 10¹⁴/cm² (Suarez-Segovia et al., IEEE Electron Device Letters), and +0.12 V for 0.56 nm of its oxide (Zheng et al., IEEE Transactions on Electron Devices, 2022).", "limits": "There is no silicon channel, gate metal or fixed charge, and the layer was put at the interface by hand. The potentials have no explicit long-range electrostatics. PET-MAD's energies favour large dipoles more than r²SCAN's do, so it probably exaggerates differences between layers. The slab's free faces can set its gap. The melt's height is fixed by an assumed volume for each oxide, which the added thickness mostly repeats.", "note": "This is one small glass. Its step scatters from glass to glass by 0.6 to 1.2 V, depending on the layer, so only the mean of many is a prediction. A state's shares are as the DFT code divides it among the atoms, and another division would give other shares.", "zero_of_the_shifts": "The blank only adds HfO₂ to HfO₂, which should shift nothing, yet its vacuum step lies 0.26 ± 0.05 V from that of the stack with no layer, for an unknown cause. So the zero of these shifts is unsure by about that much, and those from the blank were mostly more negative than the measured ones.", "threshold_shift_of_all_cells_V": {"mean": 0.101, "standard_error": 0.066, "cells": 125, "mean_from_the_stack_with_no_layer": 0.368}, "r2SCAN": {"vacuum_step_hafnia_less_silica_eV": -3.15, "slab_gap_eV": 3.225, "highest_filled_state_shares": {"O": 0.95, "Si": 0.05, "Hf": 0.0, "Al": 0.0, "Ta": 0.0}, "lowest_empty_state_shares": {"O": 0.39, "Si": 0.0, "Hf": 0.36, "Al": 0.0, "Ta": 0.25}, "threshold_shift_V": 1.454, "largest_force_left_eV_per_angstrom": 0.058, "dopants": {"Al": {"effective_coordination_number": 3.88, "oxygen_bond_angstrom": 1.76, "share_of_its_oxygens_on_Si": 0.5, "share_of_its_oxygens_on_Hf": 0.36}, "Ta": {"effective_coordination_number": 4.71, "oxygen_bond_angstrom": 1.921, "share_of_its_oxygens_on_Si": 0.15, "share_of_its_oxygens_on_Hf": 0.75}}, "Si_O_Si_bridges": 42, "oxygens_on_one_Si": 12, "O_O_bonds": 0}, "structure_from_the_learned_potentials": {"cell_angstrom": [10.5, 10.5, 29.0], "elements": "O O O O O Si Si O O O O O O O Si O O Si O O O Si Si Si Si O O Si O O O Si O Si O O O O O O O Si O O O Si O Si O O Si Si O O Si O Si O O Si Si O O O Si O Si O O Si O Si O O O O Hf Hf O Hf Hf O O O O O O O O Hf O O Hf Hf O Hf O Hf Hf O O O Hf O Hf Hf O Hf O Hf O O O O Hf O Hf Hf O Hf O Hf O Hf O O O O O O O O O O O O O O O Hf Hf Hf O O Al O O Ta O Al Ta O O O O Ta Al O O O Ta O Al O O O O O", "tags": "000100001100000111100001011101001111100100100110101111101101001110011110211212212211111222212122211111211222112122121222111211122212112221212112111111111111111111111111", "positions_angstrom": [[8.595, 2.858, 5.142], [7.49, 2.323, 7.452], [4.572, 2.184, 7.736], [5.838, 6.064, 13.856], [8.938, 7.068, 8.393], [7.246, 3.088, 6.043], [4.482, 1.883, 6.147], [7.182, 4.684, 6.325], [4.412, 0.553, 15.336], [2.931, 1.163, 9.216], [0.291, 10.341, 7.806], [3.583, 8.041, 5.69], [9.866, 8.601, 6.1], [5.073, 6.066, 6.254], [10.054, 2.414, 5.744], [7.359, 4.631, 17.409], [10.305, 7.139, 11.49], [3.848, 2.546, 9.189], [3.381, 4.15, 9.481], [5.875, 2.416, 5.463], [7.478, 7.368, 6.291], [3.532, 6.531, 6.294], [8.811, 2.454, 8.374], [5.562, 7.684, 13.685], [6.568, 6.095, 6.828], [8.538, 3.668, 9.388], [2.368, 9.484, 10.406], [2.462, 4.309, 13.044], [2.935, 6.519, 7.814], [2.336, 7.416, 11.923], [10.207, 0.818, 5.406], [3.209, 9.513, 6.277], [1.337, 4.966, 12.069], [9.923, 8.718, 11.624], [0.673, 9.454, 12.344], [1.91, 2.905, 13.584], [9.032, 1.15, 9.292], [2.65, 5.409, 5.48], [6.499, 6.269, 8.449], [4.704, 2.286, 10.542], [4.184, 0.282, 5.902], [2.167, 3.931, 6.021], [1.354, 6.006, 9.747], [8.343, 9.506, 7.919], [10.048, 2.59, 7.354], [7.663, 6.84, 9.454], [1.964, 9.635, 16.222], [9.527, 10.202, 8.816], [6.236, 4.252, 10.894], [0.786, 3.398, 5.318], [2.162, 9.044, 11.924], [1.45, 5.728, 15.43], [9.807, 9.325, 10.124], [4.851, 9.665, 9.88], [1.207, 6.379, 11.33], [2.064, 4.099, 7.655], [3.376, 10.086, 9.311], [2.988, 9.85, 13.085], [1.741, 9.798, 5.682], [7.862, 4.23, 10.772], [8.673, 8.107, 7.124], [3.147, 9.31, 7.88], [8.151, 5.828, 10.606], [2.178, 5.815, 16.872], [5.909, 9.054, 10.97], [3.262, 2.797, 5.616], [2.335, 5.307, 8.726], [7.015, 8.155, 10.158], [6.536, 10.257, 11.824], [5.157, 3.337, 11.698], [8.734, 8.903, 12.618], [0.245, 10.005, 6.216], [3.984, 2.774, 23.792], [2.453, 2.334, 16.24], [2.676, 3.066, 19.561], [1.542, 2.773, 23.852], [8.919, 1.052, 19.711], [2.691, 4.522, 23.427], [9.192, 8.022, 21.838], [9.168, 7.653, 16.093], [0.103, 6.272, 22.328], [9.232, 9.777, 23.788], [5.138, 6.325, 20.194], [2.108, 8.215, 18.774], [2.55, 5.424, 14.284], [2.178, 0.42, 19.01], [9.447, 9.538, 15.566], [9.232, 2.777, 23.79], [6.79, 2.774, 23.845], [2.69, 1.022, 23.426], [6.471, 1.025, 22.027], [7.778, 3.163, 19.664], [7.937, 4.524, 23.419], [0.948, 9.822, 18.054], [1.542, 9.771, 23.851], [0.105, 2.774, 22.322], [9.194, 1.03, 21.834], [1.142, 6.368, 18.439], [3.787, 1.245, 19.656], [4.781, 9.856, 20.019], [9.72, 0.468, 17.863], [7.784, 3.712, 14.686], [2.691, 8.021, 23.428], [5.131, 2.828, 20.242], [9.088, 4.009, 16.233], [5.353, 6.275, 22.318], [6.467, 4.525, 22.028], [7.938, 8.023, 23.42], [10.256, 7.894, 17.916], [6.429, 2.854, 18.188], [3.944, 1.025, 21.84], [8.261, 5.958, 15.561], [6.791, 6.275, 23.843], [3.984, 9.777, 23.797], [9.004, 7.949, 19.665], [3.942, 8.028, 21.841], [3.829, 7.946, 19.745], [7.94, 1.025, 23.418], [1.219, 1.023, 22.036], [0.106, 9.772, 22.321], [10.448, 6.32, 20.195], [9.21, 4.483, 19.748], [4.717, 1.597, 17.871], [5.353, 2.774, 22.319], [7.762, 9.476, 19.91], [8.438, 3.382, 12.014], [10.209, 2.69, 20.178], [1.217, 4.525, 22.041], [1.544, 6.272, 23.858], [3.987, 6.275, 23.794], [7.096, 10.402, 16.629], [6.792, 9.775, 23.846], [6.99, 1.027, 19.009], [10.32, 9.727, 20.071], [9.188, 4.53, 21.835], [3.94, 4.528, 21.838], [9.232, 6.274, 23.799], [10.113, 4.899, 17.953], [1.219, 8.018, 22.039], [6.487, 9.653, 18.366], [5.353, 9.775, 22.322], [6.329, 6.279, 18.359], [5.146, 8.05, 18.277], [6.469, 8.025, 22.029], [7.474, 9.87, 13.23], [8.057, 2.337, 16.983], [5.336, 3.424, 15.936], [6.333, 5.012, 15.361], [0.472, 4.396, 15.415], [4.137, 2.101, 16.218], [3.848, 4.424, 19.835], [7.908, 6.17, 19.713], [10.076, 2.101, 15.534], [6.741, 8.625, 14.262], [7.943, 0.942, 14.073], [3.317, 9.666, 14.922], [1.206, 2.742, 15.155], [2.69, 5.967, 19.701], [3.894, 4.18, 12.316], [0.406, 6.979, 15.372], [8.67, 0.718, 15.96], [5.228, 8.041, 12.122], [7.566, 2.598, 13.304], [5.045, 4.532, 18.399], [5.88, 2.624, 12.943], [5.648, 6.293, 16.463], [7.722, 7.922, 17.807], [4.269, 8.08, 14.693]]}, "structure_after_r2SCAN": {"cell_angstrom": [10.5, 10.5, 29.0], "elements": "O O O O O Si Si O O O O O O O Si O O Si O O O Si Si Si Si O O Si O O O Si O Si O O O O O O O Si O O O Si O Si O O Si Si O O Si O Si O O Si Si O O O Si O Si O O Si O Si O O O O Hf Hf O Hf Hf O O O O O O O O Hf O O Hf Hf O Hf O Hf Hf O O O Hf O Hf Hf O Hf O Hf O O O O Hf O Hf Hf O Hf O Hf O Hf O O O O O O O O O O O O O O O Hf Hf Hf O O Al O O Ta O Al Ta O O O O Ta Al O O O Ta O Al O O O O O", "tags": "000100001100000111100001011101001111100100100110101111101101001110011110211212212211111222212122211111211222112122121222111211122212112221212112111111111111111111111111", "positions_angstrom": [[8.595, 2.858, 5.142], [7.49, 2.323, 7.452], [4.572, 2.184, 7.736], [6.013, 6.139, 13.701], [8.938, 7.068, 8.393], [7.246, 3.088, 6.043], [4.482, 1.883, 6.147], [7.182, 4.684, 6.325], [4.647, 0.608, 15.158], [2.907, 1.193, 9.214], [0.291, 10.341, 7.806], [3.583, 8.041, 5.69], [9.866, 8.601, 6.1], [5.073, 6.066, 6.254], [10.054, 2.414, 5.744], [7.689, 4.72, 17.301], [10.342, 7.143, 11.52], [3.848, 2.555, 9.176], [3.374, 4.151, 9.489], [5.875, 2.416, 5.463], [7.478, 7.368, 6.291], [3.532, 6.531, 6.294], [8.811, 2.454, 8.374], [5.626, 7.752, 13.588], [6.568, 6.095, 6.828], [8.641, 3.734, 9.321], [2.346, 9.508, 10.364], [2.651, 4.354, 12.905], [2.935, 6.519, 7.814], [2.377, 7.452, 11.886], [10.207, 0.818, 5.406], [3.209, 9.513, 6.277], [1.438, 5.001, 12.045], [9.958, 8.723, 11.623], [0.707, 9.463, 12.354], [2.15, 2.929, 13.438], [9.017, 1.15, 9.299], [2.65, 5.409, 5.48], [6.499, 6.269, 8.449], [4.737, 2.27, 10.512], [4.184, 0.282, 5.902], [2.167, 3.931, 6.021], [1.347, 6.025, 9.731], [8.343, 9.506, 7.919], [10.048, 2.59, 7.354], [7.661, 6.865, 9.432], [2.165, 9.742, 16.11], [9.527, 10.202, 8.816], [6.344, 4.201, 10.749], [0.786, 3.398, 5.318], [2.187, 9.076, 11.879], [1.736, 5.79, 15.275], [9.815, 9.33, 10.135], [4.845, 9.728, 9.85], [1.249, 6.409, 11.304], [2.064, 4.099, 7.655], [3.362, 10.12, 9.28], [3.066, 9.9, 12.992], [1.741, 9.798, 5.682], [7.964, 4.272, 10.69], [8.673, 8.107, 7.124], [3.147, 9.31, 7.88], [8.169, 5.884, 10.604], [2.469, 5.91, 16.709], [5.936, 9.12, 10.889], [3.262, 2.797, 5.616], [2.335, 5.307, 8.726], [7.03, 8.203, 10.102], [6.608, 10.314, 11.729], [5.275, 3.341, 11.598], [8.774, 8.897, 12.635], [0.245, 10.005, 6.216], [4.298, 2.878, 23.602], [2.738, 2.42, 16.094], [3.001, 3.15, 19.372], [1.857, 2.877, 23.663], [9.171, 1.205, 19.526], [3.006, 4.627, 23.237], [9.506, 8.126, 21.648], [9.474, 7.727, 15.916], [0.418, 6.376, 22.138], [9.547, 9.882, 23.599], [5.448, 6.43, 20.014], [2.411, 8.311, 18.612], [2.826, 5.454, 14.145], [2.504, 0.499, 18.876], [9.714, 9.62, 15.418], [9.546, 2.881, 23.601], [7.105, 2.879, 23.656], [3.005, 1.126, 23.236], [6.786, 1.129, 21.838], [8.113, 3.2, 19.484], [8.252, 4.628, 23.23], [1.221, 9.926, 17.953], [1.856, 9.875, 23.661], [0.419, 2.878, 22.132], [9.509, 1.135, 21.645], [1.448, 6.473, 18.269], [4.112, 1.338, 19.467], [5.113, 9.945, 19.848], [9.985, 0.564, 17.722], [8.03, 3.782, 14.551], [3.005, 8.125, 23.238], [5.457, 2.935, 20.056], [9.363, 4.103, 16.066], [5.667, 6.379, 22.128], [6.782, 4.629, 21.839], [8.253, 8.128, 23.23], [10.558, 7.98, 17.737], [6.712, 2.938, 18.0], [4.258, 1.129, 21.651], [8.529, 6.037, 15.399], [7.106, 6.379, 23.654], [4.299, 9.881, 23.608], [9.313, 8.055, 19.488], [4.257, 8.133, 21.652], [4.137, 8.05, 19.556], [8.255, 1.129, 23.228], [1.534, 1.128, 21.847], [0.421, 9.876, 22.132], [10.762, 6.413, 20.02], [9.494, 4.585, 19.551], [5.009, 1.674, 17.677], [5.668, 2.878, 22.13], [8.093, 9.6, 19.731], [8.568, 3.432, 11.921], [10.528, 2.817, 20.005], [1.532, 4.629, 21.851], [1.858, 6.376, 23.669], [4.301, 6.379, 23.605], [7.374, 10.5, 16.48], [7.106, 9.879, 23.656], [7.239, 1.121, 18.846], [10.662, 9.789, 19.907], [9.503, 4.634, 21.646], [4.254, 4.633, 21.648], [9.547, 6.378, 23.61], [10.411, 5.01, 17.779], [1.534, 8.123, 21.85], [6.789, 9.742, 18.199], [5.667, 9.88, 22.133], [6.644, 6.372, 18.188], [5.443, 8.143, 18.092], [6.783, 8.13, 21.84], [7.524, 9.937, 13.14], [8.354, 2.426, 16.825], [5.628, 3.503, 15.808], [6.595, 5.102, 15.162], [0.756, 4.458, 15.286], [4.42, 2.168, 16.021], [4.152, 4.522, 19.648], [8.214, 6.278, 19.567], [10.348, 2.161, 15.366], [6.738, 8.751, 14.187], [8.109, 1.004, 13.951], [3.497, 9.738, 14.799], [1.478, 2.798, 15.015], [3.002, 6.064, 19.518], [4.073, 4.276, 12.18], [0.688, 7.039, 15.189], [8.945, 0.802, 15.783], [5.26, 8.11, 12.044], [7.712, 2.65, 13.198], [5.352, 4.638, 18.221], [6.014, 2.696, 12.885], [5.973, 6.381, 16.3], [8.033, 8.008, 17.652], [4.324, 8.074, 14.598]]}, "run_times": ["melt and quench of 2 cells with the learned potential PET-MAD, 64 runs (168 atoms): 2,241 to 5,120 s each on 4 vCPUs (AMD EPYC, Intel Xeon).", "r²SCAN relaxation, 128 runs (168 atoms): 85 to 1,260 s each on 16 vCPUs (AMD EPYC, Intel Xeon).", "HSE06 single point, 3 runs (168 atoms): 426 to 1,190 s each on 16 vCPUs (AMD EPYC, Intel Xeon)."]}